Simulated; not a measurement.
{"what": "The passage of one Sc atom through monolayer 1H-WS₂ with two neighbouring empty S columns.", "series": ["Metals through monolayer 1H-WS₂ with two neighbouring empty S columns (the metal changes)", "Sc through openings in monolayer 1H-WS₂ (the opening changes)"], "method": "Plane-wave PAW DFT in our DFT code, with a smooth cutoff about 330 eV, Gaussian smearing of 0.01 eV, a dipole correction and a search for lower electronic states at each minimum and top. Structures, and every value that names no other method, are from r²SCAN+rVV10 on Γ alone, at its own lattice constant. The values of HSE06+rVV10, rev-vdW-DF2, RPBE are single points at those structures, and not their own minima or saddles. HSE06's rVV10 has our DFT code's own fitted damping. RPBE has no dispersion. Each value under energies includes the change that r²SCAN+rVV10 gave on a Γ-centred 3×3 k-mesh. The periodic cell is neutral, with one guest, and the sheet free-standing, with no substrate, metal film or field. Energies are static, with no zero-point or thermal terms, and with collinear spin and no spin–orbit coupling.", "search": "The learned potential PET-MAD-S 1.6 proposed the structures: it dropped the atom on up to ten spots of each face (or of one, where they're alike) and put it at 16 random places in the sheet, all within 3.0 Å of the defect's middle, and relaxed 14 ways through, of which 3 had their minima relaxed in DFT. The minima and tops given here were then relaxed in r²SCAN+rVV10, with every atom free and the cell fixed, the tops by a climbing elastic band. The atom was also dropped into the widest channel in r²SCAN+rVV10 itself. The path is the lowest over all those hops, which may be joined through copies by symmetry. Hops that looked far lower than the highest weren't climbed. No path was tried on which the atom stays behind in place of one of the sheet's, so a lower route may exist. The landings and the path were chosen on the coarser k-mesh. In choosing the deepest minimum, one more within 0.15 eV of the lowest was also compared on the finer one.", "lab_check": "The barriers are unchecked, as we found no measured one for a metal's passage through a known opening. Against related measurements, mostly on supported sheets or bulk crystals, r²SCAN+rVV10 missed two of our marks. Taking a top under the free atom's energy plus 0.3 eV as passable, it gave 4 of 5 reported outcomes (3 of them inferred with DFT's help), but not the only one that was blocked, Au at bilayer silica. For K on graphene it gave a binding 46% (0.46 eV) stronger, and a height just over 7% lower, than those on graphite, against marks of 25% and 7%. It met our marks on 6 bond lengths in graphene's holes (1.2% off on average; 4 are EXAFS fits of N-doped carbon powders) and on adatoms' sites and magnetism (5 of 6 right, but not Co's site).", "known_errors": "The search can miss a lower path or minimum. A second one, with other random starts and twice the effort, moved 5 of 58 random cases' barriers by over 0.1 eV: one down by 0.4 eV (53%), and four up by 8 to 14%. Another learned potential led DFT to a barrier over 0.1 eV lower in 2 of 27 (by 4 to 5%), and to such a deeper minimum in 1 of 28 (by 7% of its binding). Cells about twice as large moved 10 barriers by 0.05 eV on average (1.5% of their mean, but 45% of the smallest), and their binding energies by up to 7%, though the cases that depend most on the k-mesh weren't among them. In 4 cases VASP, on the same structures, differed by up to 0.02 eV in the barrier (at most 8%) and up to 0.13 eV in the binding energy (29% of that one).", "definitions": "A minimum counts if the guest has pulled none of the sheet's atoms from its place and lies within 3.8 Å of the defect's axis, or else only where no other was found. A landing is the lowest such one that an atom dropped from that side relaxed into, which can lie within the sheet, or at which the proposed paths stopped at over 2.1 Å from the middle on that side, if the way from there has the same top. A barrier is the path's top over that landing, so it leaves out the energy to get away again afterwards. The binding energy is the free atom's and the empty sheet's, less that of the deepest minimum that counts, which needn't lie on the path. A height is over the sheet's middle plane, as that lies about the atom. The solid metal is hcp Sc.", "empty_sheet": {"cell": "W27S50", "unstrained_lattice_constant_A": 3.17, "faces_are_alike": true, "widest_straight_channel_radius_to_the_nuclei_A": 1.65, "cell_moment_muB": {"r²SCAN+rVV10": 0.0, "HSE06+rVV10": 0.0, "rev-vdW-DF2": 0.0, "RPBE": 0.0}, "highest_filled_and_lowest_empty_level_from_the_upper_vacuum_eV": {"r²SCAN+rVV10": [-5.85, -5.03], "HSE06+rVV10": [-6.12, -4.89]}, "about": "This is the lowest form that was found from starts near the plain cut. One whose atoms have hopped to other sites could be lower.", "largest_move_as_the_opening_relaxed_A": 0.28}, "free_atom_moment_muB": {"r²SCAN+rVV10": 1.0, "HSE06+rVV10": 1.0, "rev-vdW-DF2": 1.0, "RPBE": 1.0}, "energies": {"barrier_from_above_eV": {"r²SCAN+rVV10": 3.04, "HSE06+rVV10": 3.12, "rev-vdW-DF2": 3.22, "RPBE": 3.45}, "binding_energy_eV": {"r²SCAN+rVV10": 5.08, "HSE06+rVV10": 5.01, "rev-vdW-DF2": 4.83, "RPBE": 4.13}, "top_over_the_free_atom_eV": {"r²SCAN+rVV10": -2.04, "HSE06+rVV10": -1.89, "rev-vdW-DF2": -1.62, "RPBE": -0.67}, "deepest_minimum_over_the_solid_metal_eV": {"r²SCAN+rVV10": -0.88}, "top_over_the_solid_metal_eV": {"r²SCAN+rVV10": 2.16}, "deepest_minimum_over_an_adatom_on_the_perfect_sheet_eV": {"r²SCAN+rVV10": -3.21, "HSE06+rVV10": -3.58, "rev-vdW-DF2": -3.02, "RPBE": -2.94}, "top_over_an_adatom_on_the_perfect_sheet_eV": {"r²SCAN+rVV10": -0.17, "HSE06+rVV10": -0.46, "rev-vdW-DF2": 0.2, "RPBE": 0.51}}, "agreement": {"barrier_from_above": "The 4 functionals span 0.41 eV (13% of r²SCAN+rVV10's value), and agree on the sign.", "binding_energy": "The 4 functionals span 0.95 eV (19% of r²SCAN+rVV10's value), and agree on the sign.", "top_over_the_free_atom": "The 4 functionals span 1.37 eV (67% of r²SCAN+rVV10's value), and agree on the sign."}, "rates": {"about": "log₁₀ of the passages a second of an atom at the upper landing, by Arrhenius's law with an assumed, and not calculated, attempt frequency of 10¹³ per second. It leaves out getting away on the far side, and the atom's leaving by easier ways.", "at_100_C": {"r²SCAN+rVV10": -28.1, "HSE06+rVV10": -29.1, "rev-vdW-DF2": -30.5, "RPBE": -33.6, "spread_in_decades": 5.5}, "at_400_C": {"r²SCAN+rVV10": -9.8, "HSE06+rVV10": -10.4, "rev-vdW-DF2": -11.1, "RPBE": -12.8, "spread_in_decades": 3.1}}, "landing_from_above": {"height_A": 2.09, "nearest_neighbours_A": {"S": [2.59, 2.63], "W": [2.62, 2.85, 3.25, 3.36]}, "guest_hirshfeld_moment_muB": 0.1, "guest_bader_charge_e": 1.48, "largest_move_of_a_sheet_atom_A": 0.47, "cell_moment_muB": {"r²SCAN+rVV10": 1.0, "HSE06+rVV10": 1.0, "rev-vdW-DF2": 1.0, "RPBE": 1.0}, "highest_filled_and_lowest_empty_level_from_the_upper_vacuum_eV": {"r²SCAN+rVV10": [-4.82, -4.42], "HSE06+rVV10": [-5.07, -4.29]}}, "top_of_the_path": {"height_A": 0.0, "nearest_neighbours_A": {"W": [2.38, 2.41, 2.91, 2.98], "S": [2.65, 2.65, 2.73, 2.73]}, "guest_hirshfeld_moment_muB": 0.33, "guest_bader_charge_e": 1.36, "sheet_bonds_opened": ["S–W from 2.51 to 4.60 Å", "S–W from 2.51 to 4.60 Å"], "sheet_bonds_made": ["S–W from 3.65 to 2.45 Å", "S–W from 3.65 to 2.45 Å"], "largest_move_of_a_sheet_atom_A": 1.61, "cell_moment_muB": {"r²SCAN+rVV10": 1.0, "HSE06+rVV10": 1.0, "rev-vdW-DF2": 1.0, "RPBE": 3.0}, "about_the_moments": "On the finer k-mesh r²SCAN+rVV10 gives the cell 3.0 μB, so these moments, and the splitting of any levels, come partly from the coarser one.", "highest_filled_and_lowest_empty_level_from_the_upper_vacuum_eV": {"r²SCAN+rVV10": [-5.14, -4.85], "HSE06+rVV10": [-5.4, -4.73]}, "energy_of_bending_the_sheet_alone_eV": 2.97}, "path": {"about": "From above to below, in r²SCAN+rVV10, without the finer mesh. Energies count from the landing from above, and the images' include the smearing's entropy.", "steps": [{"minimum_eV": 0.0, "height_A": 2.09, "nearest_neighbours_A": {"S": [2.59, 2.63], "W": [2.62, 2.85, 3.25, 3.36]}}, {"hop": "climbed", "top_eV": 2.43, "images_height_A": [2.09, 2.12, 2.38, 3.0, 3.19, 2.69, 2.21, 2.12, 2.0], "images_eV": [0.0, 0.05, 0.56, 1.97, 2.43, 1.65, 0.41, 0.42, 0.45], "images_cell_moment_muB": [1.0, 1.0, 1.0, 1.0, 1.0, 1.0, 1.0, 1.0, 1.0]}, {"minimum_eV": 0.45, "height_A": 2.0, "nearest_neighbours_A": {"S": [2.45, 2.52, 2.59], "W": [2.69, 2.95, 3.46]}}, {"hop": "climbed", "top_eV": 3.03, "images_height_A": [2.0, 1.53, 0.7, 0.0, -0.58, -1.14, -1.67, -2.0], "images_eV": [0.45, 1.03, 2.76, 3.03, 2.87, 1.96, 0.78, 0.45], "images_cell_moment_muB": [1.0, 1.0, 1.0, 1.0, 1.0, 1.0, 1.0, 1.0]}, {"minimum_eV": 0.45, "height_A": -2.0, "nearest_neighbours_A": {"S": [2.45, 2.52, 2.59], "W": [2.69, 2.95, 3.46]}}, {"hop": "a copy of another by symmetry", "top_eV": 2.43, "images_height_A": [-2.0, -2.12, -2.21, -2.69, -3.19, -3.0, -2.38, -2.12, -2.09], "images_eV": [0.45, 0.42, 0.41, 1.65, 2.43, 1.97, 0.56, 0.05, 0.0], "images_cell_moment_muB": [1.0, 1.0, 1.0, 1.0, 1.0, 1.0, 1.0, 1.0, 1.0]}, {"minimum_eV": 0.0, "height_A": -2.09, "nearest_neighbours_A": {"S": [2.59, 2.63], "W": [2.62, 2.85, 3.25, 3.36]}}], "crosses_this_far_from_the_axis_A": 3.0, "higher_paths_tops_eV": [3.87, 3.98]}, "structures": {"about": "Cartesian positions in Å, from r²SCAN+rVV10, of the guest and of 24 of the sheet's atoms about its way.", "cell": [[14.265, 8.236, 0.0], [-14.265, 8.236, 0.0], [0.0, 0.0, 17.0]], "empty": ["W 2.15 -0.56 0.00", "S 3.81 -1.35 1.55", "S 3.81 -1.35 -1.55", "S -3.83 1.38 1.56", "W 5.47 -0.45 0.00", "W -0.69 -0.40 0.00", "W -2.21 2.18 0.00", "S -2.34 4.01 1.55", "S -2.34 4.01 -1.55", "W 0.59 2.14 0.00", "S 2.17 1.25 1.56", "S 2.17 1.25 -1.56", "W -0.79 4.97 0.00", "S 0.74 3.97 1.55", "S 0.74 3.97 -1.55", "W 3.87 2.24 0.00", "S 5.49 1.37 1.55", "S 5.49 1.37 -1.55", "W 2.35 4.97 0.00", "S 3.93 4.07 1.55", "S 3.93 4.07 -1.55", "W 0.79 -3.00 0.00", "S -2.14 -1.23 1.59", "S -2.14 -1.23 -1.59"], "landing_from_above": ["Sc -0.34 0.56 2.05", "W 2.14 -0.49 0.05", "S 3.81 -1.35 1.59", "S 3.80 -1.34 -1.52", "S -3.74 1.37 1.55", "W 5.46 -0.45 0.03", "W -0.49 -0.78 -0.19", "W -2.14 2.31 -0.01", "S -2.33 4.09 1.55", "S -2.34 4.08 -1.57", "W 0.55 2.31 -0.01", "S 2.11 1.31 1.64", "S 2.15 1.29 -1.52", "W -0.79 5.05 -0.01", "S 0.74 4.09 1.56", "S 0.74 4.08 -1.59", "W 3.85 2.26 0.04", "S 5.47 1.37 1.58", "S 5.45 1.37 -1.52", "W 2.36 5.01 0.00", "S 3.93 4.10 1.57", "S 3.93 4.07 -1.53", "W 0.74 -3.11 -0.03", "S -2.09 -1.32 1.49", "S -2.26 -1.36 -1.67"], "top_of_the_path": ["Sc 2.17 2.01 0.00", "W 2.03 -0.89 0.00", "S 3.79 -1.29 1.57", "S 3.79 -1.29 -1.57", "S -3.93 1.42 1.60", "W 5.47 -0.35 0.00", "W -0.54 -0.80 0.00", "W -2.53 2.47 0.00", "S -2.40 4.20 1.61", "S -2.40 4.20 -1.61", "W -0.22 2.09 0.00", "S 0.76 0.47 1.64", "S 0.76 0.47 -1.64", "W -0.78 4.99 0.00", "S 0.80 3.84 1.50", "S 0.80 3.84 -1.50", "W 4.51 2.58 0.00", "S 5.73 1.40 1.63", "S 5.73 1.40 -1.63", "W 2.48 4.98 0.00", "S 4.11 4.26 1.63", "S 4.11 4.26 -1.63", "W 0.82 -3.22 0.00", "S -2.20 -1.32 1.60", "S -2.20 -1.32 -1.60"]}, "run_times": ["relaxation with r²SCAN+rVV10 in our DFT code (3 atoms): 5 s on 8 vCPUs (AMD EPYC).", "starting structures, relaxed by the learned potential PET-MAD-S 1.6 (77 atoms): 58 s on 4 vCPUs (AMD EPYC).", "r²SCAN+rVV10 relaxations in our DFT code, with searches for lower electronic states, 28 runs (77 to 78 atoms): 67 to 420 s each on 16 vCPUs (AMD EPYC, Intel Xeon).", "a search for resting places and paths, by the learned potential PET-MAD-S 1.6 (78 atoms): 1,026 s on 8 vCPUs (Intel Xeon).", "r²SCAN+rVV10 climbing elastic band in our DFT code, with a search for lower electronic states at its top, 5 runs (78 atoms): 764 to 3,444 s each on 16 vCPUs (AMD EPYC, Intel Xeon).", "single points in our DFT code, with searches for lower electronic states, by r²SCAN+rVV10, rev-vdW-DF2, RPBE, 5 runs (1 to 78 atoms): 48 to 968 s each on 16 vCPUs (AMD EPYC, Intel Xeon, Intel Xeon 6975P-C).", "HSE06+rVV10 single point in our DFT code, started from r²SCAN+rVV10's, with searches for lower electronic states, 2 runs (78 atoms): 27 to 33 s each on one H100.", "single points in our DFT code, with searches for lower electronic states, by r²SCAN+rVV10 (77 atoms): 316 s on 16 vCPUs (Intel Xeon).", "HSE06+rVV10 single point in our DFT code, started from r²SCAN+rVV10's, with searches for lower electronic states, 2 runs (1 to 77 atoms): 12 to 27 s each on one H200.", "r²SCAN+rVV10 relaxation of the solid metal in our DFT code (2 atoms): 35 s on 8 vCPUs (AMD EPYC)."]}